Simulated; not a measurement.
{"formula": "DyPt3B", "space_group": "P4mm", "property": "orbital make-up of the electronic states", "method": {"name": "r²SCAN, with Löwdin's projections of the states", "program": "our DFT code", "known_error": "In our tests on 61 crystals, our DFT code and VASP agreed within 0.05 eV on a centre and 1 point on a share nine times in ten, but another choice of orbitals often changes a share by 10 to 60% of itself, and typically moves a centre by 0.1 eV, or by 0.3 for an early metal's d and 0.7 for a metal's p."}, "notes": ["Our DFT code projects the states on free atoms' orbitals, made orthogonal by Löwdin's method, and our own script averages over energy, so counts and shares are approximate.", "A shell's centre is the mean energy of the middle 80% of its filled states, over all its element's atoms, and its marks are the means around their 10% and 90% points. Its count includes its share of the bonds, so a formally empty shell has one too.", "Energies are from the Fermi level, and states are counted down to −12 eV, or −17 for Dy 5d and B 2p. A shell may have gaps between its marks, so its centre is a mean and needn't be a level. Weight in a distant band can pull a mark far out, and the centre too.", "Densities of states are of both spins, and are converged to about 5%, except beside narrow peaks and in dips. Those at the Fermi level are averaged over about 0.1 eV, so beside a steep edge they take in its tail.", "The rest of the states lies in shells that aren't named, such as most elements' outer s, or in no orbital, as between the atoms. Most metals' empty p shells aren't projected on, so their neighbours' counts and shares take in part of that weight.", "The d shell of Dy is wide enough to take in part of the neighbours' states, so its weight in the filled states and at the Fermi level can be too high.", "These states are calculated without spin–orbit coupling, which would split Pt 5d.", "The remaining notes are on the crystal's structure and ground state.", "Dy is calculated as trivalent, with its 4f electrons held in the core, so their moment and levels are left out. Its PAW file is pslibrary's, regenerated with an added f projector that was set by agreement with VASP.", "The ground state's values with spin–orbit coupling are our DFT code's without it, plus the changes that VASP finds in r²SCAN, since our DFT code can't add it with our PAW files that hold 4f electrons in the core."], "structure": {"cell": {"a": 3.952, "c": 5.041}, "sites": [["Dy", "1a", 0, 0, 0], ["Pt", "1b", 0.5, 0.5, 0.1229], ["Pt", "2c", 0.5, 0, 0.5233], ["B", "1b", 0.5, 0.5, 0.716]], "relaxed_in": "r²SCAN", "starting_structure": "a calculated one from the Open Quantum Materials Database"}, "values": {"filled_shells": {"Dy 5d": {"electrons_per_atom": 2.0, "centre_eV": -3.76, "lower_mark_eV": -7.0, "upper_mark_eV": -1.0}, "Pt 5d": {"electrons_per_atom": 8.9, "centre_eV": -3.88, "lower_mark_eV": -6.2, "upper_mark_eV": -1.8}, "B 2p": {"electrons_per_atom": 2.6, "centre_eV": -4.83, "lower_mark_eV": -7.2, "upper_mark_eV": -1.2}}, "states_at_the_fermi_level_per_eV_per_atom": 0.16, "mean_states_per_eV_per_atom_in_ranges_from_the_fermi_level": {"−1.5 to 0 eV": 0.35, "−0.3 to 0 eV": 0.16, "0 to 0.3 eV": 0.16, "0 to 1.5 eV": 0.4}, "shares_at_the_fermi_level_percent": {"Pt 5d": 32, "Dy 5d": 23, "B 2p": 15, "the rest": 31}, "states_at_the_fermi_level_per_eV_per_atom_of_its_element": {"Dy 5d": 0.18, "Pt 5d": 0.084, "B 2p": 0.11}}, "ground_state": {"method": "r²SCAN", "program": "our DFT code", "energy_above_hull_meV_per_atom": 0, "magnetic_order_without_4f_moments": "none"}, "notes_on_the_results": {"notes": ["Within 1.5 eV of the Fermi level the density of states, per eV and atom and averaged over about 0.1 eV, is highest (0.76) at the upper end of that range. Within 1.5 eV of the Fermi level it is lowest (0.15) at +0.05 eV."]}, "run_times": {"this_property": ["Our DFT code, r²SCAN single point with density of states (5 atoms, 567 k-points, 3,757-point k-mesh for the density of states): 32 s on 4 vCPUs (AMD EPYC)."]}}